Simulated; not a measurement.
{"formula": "V2Co3Ir3", "space_group": "Pmmm", "property": "electric field gradients and quadrupole couplings", "method": {"name": "r²SCAN", "program": "dft", "known_error": "These runs use the DFT code's usual PAW data, as the ground state did."}, "notes": ["The gradients are for atoms at rest. Vzz is the tensor's principal value of largest size. A coupling is the size of eQVzz/h, for the isotope's tabulated quadrupole moment Q (Stone, IAEA, INDC(NDS)-0833, 2021). A site's number counts its element's sites in the structure's order.", "Spin–orbit coupling is left out, which can move the gradients at and beside Ir. In our tests it moved some heavy elements' by next to nothing, and Bi's in Bi₂Se₃ by over half.", "The gradients are those of the magnetic state, whose order, uneven filling of the orbitals or slight distortion can give a site a gradient or an asymmetry that the structure's symmetry forbids. Where it makes a site's atoms differ, the largest is given. An NQR line leaves out the hyperfine field of that order, which would split it.", "The remaining notes are on the crystal's structure and ground state.", "r²SCAN puts the magnetic metals Cr, Fe and Co too low in energy beside many of their compounds, so one that has been made can seem unstable, most of all where that element is among its competing phases.", "r²SCAN can give a metal moments that are too large, or that the real one lacks, and can choose the wrong order."], "caution": "Some of these results are doubtful; see the notes after them.", "values": {"sites": {"V": {"Vzz_1e21_V_per_m2": 1.06, "asymmetry": 0.97, "isotope": "51V", "quadrupole_coupling_size_MHz": 1.33, "highest_NQR_line_MHz": 0.255}, "Co1": {"Vzz_1e21_V_per_m2": -3.71, "asymmetry": 0.3, "isotope": "59Co", "quadrupole_coupling_size_MHz": 37.7, "highest_NQR_line_MHz": 8.0}, "Co2": {"Vzz_1e21_V_per_m2": 1.2, "asymmetry": 0.13, "isotope": "59Co", "quadrupole_coupling_size_MHz": 12.2, "highest_NQR_line_MHz": 2.6}, "Ir1": {"Vzz_1e21_V_per_m2": -3.89, "asymmetry": 0.83, "Vzz_axis": "along b", "isotope": "191Ir", "quadrupole_coupling_size_MHz": 76.7, "highest_NQR_line_MHz": 42.5}, "Ir2": {"Vzz_1e21_V_per_m2": 11.6, "asymmetry": 0.12, "Vzz_axis": "along c", "isotope": "191Ir", "quadrupole_coupling_size_MHz": 228, "highest_NQR_line_MHz": 114}, "Ir3": {"Vzz_1e21_V_per_m2": 8.98, "asymmetry": 0.03, "Vzz_axis": "along c", "isotope": "191Ir", "quadrupole_coupling_size_MHz": 177, "highest_NQR_line_MHz": 88.6}}}, "structure": {"cell": {"a": 3.72, "b": 3.723, "c": 7.226}, "sites": [["V", "2q", 0, 0, 0.2476], ["Co", "1e", 0, 0.5, 0], ["Co", "2t", 0.5, 0.5, 0.2482], ["Ir", "1b", 0.5, 0, 0], ["Ir", "1d", 0.5, 0, 0.5], ["Ir", "1g", 0, 0.5, 0.5]], "relaxed_in": "r²SCAN", "starting_structure": "a calculated one from the Alexandria database"}, "ground_state": {"method": "r²SCAN", "program": "dft", "energy_above_hull_meV_per_atom": 81, "magnetic_order": "antiferromagnetic", "kind_of_order_is_decided_in_this_method": false}, "notes_on_the_results": {"notes": ["By Löwdin's projections in the DFT code, Ir1's d orbitals hold 7.99 electrons, and dxy + dx²−y² − (dxz + dyz)/2 − dz² is −0.04, with z along the axis of Vzz; Ir2's d orbitals hold 7.94 electrons, and dxy + dx²−y² − (dxz + dyz)/2 − dz² is −0.06, with z along the axis of Vzz; Ir3's d orbitals hold 7.94 electrons, and dxy + dx²−y² − (dxz + dyz)/2 − dz² is −0.06, with z along the axis of Vzz. These counts move charge from anions to cations, so they compare only between sites with like neighbours, and to about 0.03 electron. A positive imbalance makes Vzz more positive, but uneven p orbitals, which aren't counted, often outweigh it.", "The gradient at Ir1, Ir2 and Ir3 is less sure than the known error says.", "At V, Co1 and Co2, a coarser mesh of k-points may change the gradient by up to a quarter, or by 0.04 × 10²¹ V/m² where it is small.", "Where the asymmetry is near 1, Vzz's sign and axis say little.", "The remaining notes are on the crystal's structure and ground state.", "The magnetic order is undecided, since the lowest states are too close to rank with confidence."]}, "run_times": {"this_property": ["r²SCAN single point with electric field gradients (16 atoms, 864 k-points, spin-polarised): 1.7 min on 16 vCPUs (Intel Xeon).", "r²SCAN single point with electric field gradients on a coarser k-mesh as a check (16 atoms, 448 k-points, spin-polarised): 3.3 min on 16 vCPUs (Intel Xeon).", "r²SCAN single point (16 atoms, 448 k-points, spin-polarised): 66 s on 16 vCPUs (AMD EPYC).", "Together these used 98 vCPU-minutes."]}}